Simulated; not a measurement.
{"formula": "Bi2O2Se", "space_group": "I4/mmm", "property": "relaxed structure and ground state", "method": {"name": "r²SCAN+D4", "program": "dft", "in_general": "The crystal is relaxed with density functional theory in a plane-wave PAW code, using r²SCAN+D4, with spin. That is r²SCAN, a meta-GGA functional, with the D4 correction for dispersion forces. DFT starts from a learned potential's guess (PET-MAD or PET-OMat) where that lies near the starting structure, and from the starting structure too where the guess goes far. A few collinear magnetic orders are tried wherever a moment survives, and the relaxation keeps the starting symmetry unless such an order lowers it. All this is at 0 K, for perfectly ordered crystals, without zero-point energy, spin–orbit coupling or a Hubbard U. D4 adds an attraction between pairs of atoms, whose strength goes by their elements, their numbers of neighbours and their estimated charges, and a term for triples. For many elements the pairs' strength can change abruptly with the number of neighbours, which put steps of up to 40 meV per atom in the energies of their measured crystals as we scaled the cells. Such steps turned up with Be, Na, Mg, K, Ca, Cr, Mn, Fe, Co, Ni, Rb, Sr, Tc, Ru, Pd, In, Sn, Cs, Ba, Eu, Re, Os, Tl and Pb, though seldom with some of them. Smaller ones, of up to about 7 meV per atom, also turned up with some of the other elements, most often Mo and W.", "caveats": ["Spin–orbit coupling, which is left out, may narrow or close this gap. In our tests on 266 insulators with bismuth, pooled over methods from PBE and r²SCAN to hybrids and G₀W₀, it took 0.45 eV off the gap in the median, and up to 1.7."]}, "values": {"volume_Å3_per_atom": 18.39, "density_g_per_cm3": 9.55, "formation_energy_eV_per_atom": -1.098, "band_gap_eV": 0.87, "least_direct_gap_eV": 1.85, "magnetic_order": "none"}, "structure": {"cell": {"a": 3.88, "c": 12.213}, "sites": [["Bi", "4e", 0, 0, 0.353], ["O", "4d", 0, 0.5, 0.25], ["Se", "2a", 0, 0, 0]], "relaxed_in": "r²SCAN+D4", "starting_structure": "a calculated one from the Materials Project", "before_relaxation": {"space_group": "I4/mmm", "cell": {"a": 3.891, "c": 12.249}, "sites": [["Bi", "4e", 0, 0, 0.3527], ["O", "4d", 0, 0.5, 0.25], ["Se", "2a", 0, 0, 0]]}}, "notes_on_the_results": {"notes": ["Relaxed Bi₂O₂Se: space group I4/mmm, 5 atoms in the primitive cell, 18.39 Å³ per atom, 9.55 g/cm³", "Neighbours: Bi has 4 O at 2.31 Å and 4 Se at 3.28 Å. O has 4 Bi at 2.31 Å. Se has 8 Bi at 3.28 Å. The shortest Bi–Bi distance is 3.59 Å.", "Formation energy: −1.098 eV per atom, from rhombohedral Bi (space group R-3m), O₂ molecules and trigonal Se (space group P3_121).", "Magnetism: no moments survive from a start with parallel spins.", "Band gap (r²SCAN+D4): 0.87 eV, indirect, from a point near k = (0.52, 0, 0.12) to Γ. The least direct gap is 1.85 eV, at Γ. Spin–orbit coupling, which is left out, may narrow or close this gap. In our tests on 266 insulators with bismuth, pooled over methods from PBE and r²SCAN to hybrids and G₀W₀, it took 0.45 eV off the gap in the median, and up to 1.7. Here k is in the reciprocal axes of the conventional cell."]}, "run_times": {"this_calculation": ["r²SCAN+D4 single point (5 atoms, 100 k-points, spin-polarised): 4 s on 4 vCPUs (AMD EPYC).", "r²SCAN+D4 relaxation, 2 runs (5 atoms): 9 s (400 k-points, 4 steps) and 11 s (243 k-points, 7 steps) on 4 vCPUs (AMD EPYC).", "r²SCAN+D4 single point with band energies, 3 runs (5 atoms, 243 k-points): from 2 s (bands at 19 k-points) to 13 s (bands at 129 k-points) on 4 vCPUs, summing to 17 s.", "Together these used 2.7 vCPU-minutes."]}}